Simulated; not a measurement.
{"material": "amorphous SiO₂/largely crystalline HfO₂ with an oxide layer of 50% Ag and 50% Ba", "family": "dipole layers between amorphous silica and largely crystalline hafnia", "design": {"dopant": "Ag", "codopant": "Ba", "share": 50}, "added_cations_1e14_per_cm2": {"Ag": 3.63, "Ba": 3.63}, "method": "Learned potentials made this structure. NEP89 quenched the two films, and PET-MAD relaxed them, and then, with every mass set to 25 u, melted the middle of the stack at 5000 K, held it at 3200 K for 4.5 ps, cooled it to 1400 K in 9 ps and then to 100 K, and relaxed it. r²SCAN at 500 eV (PAW, Γ point, dipole correction) then relaxed it for up to 12 steps, towards 0.12 eV/Å. Atoms tagged 0 stayed where the potentials put them, and those tagged 2 moved as one body. The undoped stacks' and crystalline oxides' values were calculated beforehand in the DFT code, with the same PAW files. A threshold shift is the vacuum step of a blank, which is the same stack with a layer of HfO₂, less this stack's.", "check_against_measurements": "This method missed its check: for six elements, differences between mean shifts were 0.32 V off, where 0.25 was allowed and predicting no change gives 0.44. That supports a large change's direction, and not its size. The other quantities are unchecked. No measured shift was compared for Ag. No measured shift was compared for Ba.", "limits": "There is no silicon channel, gate metal or fixed charge, and the layer was put at the interface by hand. The potentials have no explicit long-range electrostatics. PET-MAD's energies favour large dipoles more than r²SCAN's do, so it probably exaggerates differences between layers. The slab's free faces can set its gap. The melt's height is fixed by an assumed volume for each oxide, which the added thickness mostly repeats.", "note": "This is one small glass. Its step scatters from glass to glass by 0.6 to 1.2 V, depending on the layer, so only the mean of many is a prediction. A state's shares are as the DFT code divides it among the atoms, and another division would give other shares.", "zero_of_the_shifts": "The blank only adds HfO₂ to HfO₂, which should shift nothing, yet its vacuum step lies 0.26 ± 0.05 V from that of the stack with no layer, for an unknown cause. So the zero of these shifts is unsure by about that much, and those from the blank were mostly more negative than the measured ones.", "threshold_shift_of_all_cells_V": {"mean": -1.157, "standard_error": 0.089, "cells": 121, "mean_from_the_stack_with_no_layer": -0.899}, "r2SCAN": {"vacuum_step_hafnia_less_silica_eV": -0.123, "slab_gap_eV": 1.986, "highest_filled_state_shares": {"Si": 0.01, "O": 0.47, "Hf": 0.03, "Ba": 0.01, "Ag": 0.48}, "lowest_empty_state_shares": {"Si": 0.07, "O": 0.43, "Hf": 0.0, "Ba": 0.0, "Ag": 0.5}, "threshold_shift_V": -1.898, "largest_force_left_eV_per_angstrom": 0.106, "dopants": {"Ag": {"effective_coordination_number": 2.56, "oxygen_bond_angstrom": 2.174, "share_of_its_oxygens_on_Si": 0.64, "share_of_its_oxygens_on_Hf": 0.36}, "Ba": {"effective_coordination_number": 5.59, "oxygen_bond_angstrom": 2.737, "share_of_its_oxygens_on_Si": 0.39, "share_of_its_oxygens_on_Hf": 0.61}}, "Si_O_Si_bridges": 45, "oxygens_on_one_Si": 6, "O_O_bonds": 0}, "structure_from_the_learned_potentials": {"cell_angstrom": [10.5, 10.5, 29.0], "elements": "Si O O Si O O Si O O O O O O O O O O O Si Si O Si O O O O Si Si O O Si O O Si Si O Si O Si Si O O O O Si Si O O O O O O O Si Si O O O Si Si Si O O Si O O O Si O O O Si O Hf Hf O Hf O O O Hf O O Hf O O O O O O Hf Hf Hf O O O O Hf O Hf Hf O O Hf Hf O O Hf O Hf Hf O Hf O Hf O Hf O O O O O Hf O O Hf O O O Hf O O O O O O O O O O O Hf O Hf Ba O O Ag Ag O Ba Ag O O O Ba Ag Ba", "tags": "11011001011100100110111101100100010001010000011110010010001101101000101011122212211221222112121122221112122112222112111122112212112121122122111211111111111111", "positions_angstrom": [[3.55, 9.957, 11.369], [3.522, 6.713, 9.696], [6.627, 9.704, 5.335], [8.654, 1.66, 12.563], [4.747, 2.996, 15.322], [6.718, 4.893, 7.529], [4.509, 2.993, 8.242], [5.918, 2.851, 9.005], [7.6, 8.615, 7.627], [10.144, 0.908, 12.423], [6.431, 6.419, 12.23], [6.741, 9.668, 9.934], [5.556, 5.339, 5.192], [1.045, 4.351, 5.852], [3.895, 9.847, 9.798], [8.348, 3.036, 8.192], [1.243, 9.675, 5.466], [7.212, 4.611, 10.196], [9.749, 4.443, 11.873], [0.204, 8.68, 6.242], [2.992, 8.473, 11.674], [6.603, 10.08, 11.512], [2.369, 0.517, 11.804], [9.127, 8.37, 9.725], [4.457, 6.346, 7.311], [7.483, 0.913, 11.7], [2.486, 7.122, 10.882], [7.862, 9.688, 6.412], [9.864, 2.401, 6.155], [10.477, 4.19, 10.391], [4.021, 10.445, 8.351], [7.293, 3.114, 5.744], [2.915, 6.08, 5.218], [1.091, 3.056, 9.862], [3.371, 5.82, 8.374], [4.822, 3.277, 6.662], [7.117, 3.914, 8.772], [0.57, 9.671, 10.613], [1.555, 5.878, 6.108], [7.369, 6.02, 10.972], [3.652, 4.265, 8.791], [3.831, 10.454, 5.231], [1.917, 5.953, 7.689], [3.85, 1.557, 8.441], [6.113, 4.17, 6.19], [0.788, 0.608, 11.301], [7.038, 7.056, 9.761], [0.118, 4.626, 13.19], [5.029, 10.315, 12.002], [1.891, 1.73, 6.084], [5.171, 9.845, 7.37], [2.352, 3.196, 10.771], [8.015, 0.734, 6.9], [0.844, 2.901, 6.589], [6.934, 7.589, 13.344], [9.223, 9.119, 5.734], [2.683, 10.059, 7.516], [0.941, 3.118, 8.202], [0.187, 8.649, 9.449], [7.584, 8.473, 9.234], [2.395, 0.167, 6.029], [1.084, 7.386, 9.952], [7.277, 8.903, 12.376], [8.362, 2.306, 6.721], [2.177, 6.091, 12.006], [4.749, 7.971, 5.312], [0.517, 7.113, 5.851], [4.431, 6.442, 5.697], [5.912, 8.116, 14.463], [0.293, 8.938, 7.849], [0.439, 1.585, 10.086], [5.069, 9.499, 5.771], [0.813, 9.586, 14.503], [5.85, 1.962, 19.516], [1.078, 5.396, 19.734], [3.704, 9.081, 21.989], [4.821, 7.333, 22.278], [6.186, 0.33, 23.75], [5.354, 7.348, 20.079], [3.702, 5.586, 21.99], [4.819, 0.332, 22.275], [2.073, 3.686, 19.348], [2.738, 8.576, 19.04], [7.485, 9.075, 23.379], [3.704, 2.084, 21.988], [10.053, 4.06, 20.02], [8.954, 5.579, 21.99], [6.23, 2.076, 21.792], [8.629, 0.326, 23.8], [2.228, 4.091, 16.022], [0.9, 5.622, 16.231], [2.236, 9.08, 23.382], [0.977, 9.068, 19.65], [3.38, 3.834, 23.802], [7.365, 0.582, 19.588], [5.501, 9.364, 17.909], [8.629, 3.824, 23.799], [4.819, 3.834, 22.276], [8.634, 7.328, 23.806], [7.481, 2.075, 23.376], [1.311, 8.772, 16.134], [9.893, 2.039, 18.291], [10.235, 0.252, 20.194], [2.234, 2.082, 23.378], [5.823, 5.515, 19.414], [0.938, 3.832, 23.752], [8.956, 9.075, 21.989], [3.685, 10.177, 18.276], [8.028, 10.494, 16.623], [10.073, 7.327, 22.281], [10.069, 3.827, 22.276], [0.985, 9.07, 21.798], [7.484, 5.576, 23.379], [4.886, 0.212, 20.151], [6.401, 9.162, 19.655], [3.385, 7.334, 23.808], [0.922, 2.053, 19.64], [0.145, 7.269, 20.158], [1.429, 6.143, 17.994], [4.878, 5.139, 17.723], [6.232, 9.074, 21.794], [6.192, 7.328, 23.752], [3.942, 3.558, 16.922], [5.132, 3.775, 20.183], [6.188, 3.83, 23.75], [2.233, 5.582, 23.381], [7.681, 5.51, 18.799], [0.98, 2.076, 21.794], [9.613, 4.605, 16.717], [8.919, 0.07, 18.343], [6.232, 5.577, 21.793], [2.103, 7.011, 15.284], [0.982, 5.576, 21.796], [10.281, 7.306, 16.01], [0.19, 9.471, 17.819], [3.38, 0.333, 23.8], [8.953, 2.075, 21.986], [2.993, 9.898, 16.473], [0.942, 7.327, 23.757], [0.938, 0.332, 23.751], [8.161, 8.74, 18.908], [8.761, 3.85, 18.34], [7.09, 2.867, 18.233], [10.07, 0.326, 22.276], [0.062, 7.51, 13.163], [2.118, 0.6, 19.266], [4.454, 1.787, 17.974], [10.188, 5.696, 8.773], [9.06, 3.255, 15.179], [8.256, 7.098, 14.049], [2.814, 3.967, 13.16], [4.02, 7.48, 14.82], [8.745, 3.17, 11.995], [8.185, 1.654, 14.095], [8.916, 5.856, 11.51], [5.861, 0.644, 15.425], [9.599, 0.087, 15.169], [7.816, 7.438, 16.585]]}, "structure_after_r2SCAN": {"cell_angstrom": [10.5, 10.5, 29.0], "elements": "Si O O Si O O Si O O O O O O O O O O O Si Si O Si O O O O Si Si O O Si O O Si Si O Si O Si Si O O O O Si Si O O O O O O O Si Si O O O Si Si Si O O Si O O O Si O O O Si O Hf Hf O Hf O O O Hf O O Hf O O O O O O Hf Hf Hf O O O O Hf O Hf Hf O O Hf Hf O O Hf O Hf Hf O Hf O Hf O Hf O O O O O Hf O O Hf O O O Hf O O O O O O O O O O O Hf O Hf Ba O O Ag Ag O Ba Ag O O O Ba Ag Ba", "tags": "11011001011100100110111101100100010001010000011110010010001101101000101011122212211221222112121122221112122112222112111122112212112121122122111211111111111111", "positions_angstrom": [[3.568, 9.906, 11.367], [3.553, 6.715, 9.686], [6.627, 9.704, 5.335], [8.632, 1.538, 12.567], [4.664, 2.671, 15.306], [6.718, 4.893, 7.529], [4.509, 2.993, 8.242], [5.922, 2.843, 8.984], [7.6, 8.615, 7.627], [10.176, 0.921, 12.397], [6.41, 6.374, 12.181], [6.719, 9.56, 9.926], [5.556, 5.339, 5.192], [1.045, 4.351, 5.852], [3.886, 9.826, 9.787], [8.348, 3.036, 8.192], [1.243, 9.675, 5.466], [7.2, 4.541, 10.222], [9.725, 4.317, 11.936], [0.204, 8.68, 6.242], [3.026, 8.417, 11.67], [6.614, 10.021, 11.491], [2.38, 0.45, 11.806], [9.143, 8.301, 9.703], [4.457, 6.346, 7.311], [7.544, 0.832, 11.573], [2.514, 7.073, 10.882], [7.862, 9.688, 6.412], [9.864, 2.401, 6.155], [10.406, 3.995, 10.446], [4.021, 10.445, 8.351], [7.293, 3.114, 5.744], [2.915, 6.08, 5.218], [1.077, 2.958, 9.859], [3.371, 5.82, 8.374], [4.822, 3.277, 6.662], [7.117, 3.914, 8.772], [0.544, 9.589, 10.664], [1.555, 5.878, 6.108], [7.387, 5.953, 10.972], [3.652, 4.265, 8.791], [3.831, 10.454, 5.231], [1.917, 5.953, 7.689], [3.85, 1.557, 8.441], [6.113, 4.17, 6.19], [0.805, 0.544, 11.291], [7.097, 6.957, 9.721], [0.144, 4.534, 13.21], [5.047, 10.283, 11.98], [1.891, 1.73, 6.084], [5.171, 9.845, 7.37], [2.348, 3.119, 10.747], [8.015, 0.734, 6.9], [0.844, 2.901, 6.589], [6.882, 7.526, 13.321], [9.223, 9.119, 5.734], [2.683, 10.059, 7.516], [0.941, 3.118, 8.202], [0.199, 8.61, 9.451], [7.596, 8.4, 9.223], [2.395, 0.167, 6.029], [1.117, 7.355, 9.931], [7.257, 8.855, 12.387], [8.362, 2.306, 6.721], [2.193, 5.998, 11.956], [4.749, 7.971, 5.312], [0.517, 7.113, 5.851], [4.431, 6.442, 5.697], [5.792, 8.004, 14.391], [0.293, 8.938, 7.849], [0.508, 1.444, 9.996], [5.069, 9.499, 5.771], [0.82, 9.332, 14.483], [5.778, 1.549, 19.477], [1.039, 4.974, 19.687], [3.646, 8.651, 21.948], [4.764, 6.902, 22.237], [6.129, -0.101, 23.71], [5.298, 6.92, 20.031], [3.645, 5.156, 21.949], [4.761, -0.099, 22.235], [2.016, 3.258, 19.26], [2.632, 8.134, 18.96], [7.427, 8.645, 23.338], [3.646, 1.653, 21.947], [10.01, 3.642, 19.977], [8.897, 5.148, 21.949], [6.173, 1.645, 21.751], [8.571, -0.105, 23.76], [2.156, 3.767, 15.96], [0.786, 5.267, 16.131], [2.179, 8.649, 23.342], [0.883, 8.632, 19.611], [3.322, 3.403, 23.761], [7.288, 0.157, 19.557], [5.437, 8.929, 17.873], [8.571, 3.394, 23.759], [4.761, 3.404, 22.235], [8.576, 6.897, 23.766], [7.424, 1.644, 23.336], [1.251, 8.445, 16.11], [9.848, 1.634, 18.241], [10.163, -0.162, 20.149], [2.176, 1.651, 23.337], [5.775, 5.091, 19.391], [0.88, 3.402, 23.711], [8.898, 8.645, 21.948], [3.619, 9.744, 18.266], [7.947, 10.124, 16.592], [10.015, 6.897, 22.24], [10.011, 3.396, 22.236], [0.927, 8.64, 21.758], [7.426, 5.146, 23.338], [4.815, -0.214, 20.101], [6.349, 8.74, 19.622], [3.328, 6.904, 23.768], [0.862, 1.629, 19.602], [0.076, 6.839, 20.123], [1.245, 5.72, 17.93], [4.806, 4.724, 17.709], [6.175, 8.643, 21.754], [6.134, 6.897, 23.711], [3.832, 3.175, 16.906], [5.07, 3.353, 20.147], [6.13, 3.4, 23.709], [2.176, 5.152, 23.341], [7.632, 5.105, 18.779], [0.923, 1.645, 21.753], [9.515, 4.225, 16.658], [8.842, -0.305, 18.311], [6.174, 5.147, 21.753], [2.062, 6.678, 15.269], [0.924, 5.145, 21.755], [10.22, 6.98, 15.904], [0.109, 9.075, 17.783], [3.322, -0.097, 23.76], [8.896, 1.644, 21.945], [2.947, 9.545, 16.443], [0.885, 6.896, 23.716], [0.88, -0.099, 23.711], [8.11, 8.339, 18.872], [8.712, 3.46, 18.314], [7.063, 2.452, 18.233], [10.012, -0.104, 22.236], [0.054, 7.331, 13.144], [2.059, 0.181, 19.24], [4.405, 1.378, 17.921], [10.24, 5.646, 8.942], [8.894, 2.776, 15.298], [8.193, 7.016, 14.02], [2.829, 3.838, 13.191], [3.973, 7.202, 14.821], [8.666, 3.106, 12.153], [8.093, 1.311, 14.057], [8.927, 5.749, 11.514], [5.723, 0.226, 15.47], [9.521, -0.314, 15.141], [7.769, 7.082, 16.576]]}, "run_times": ["melt and quench of 2 cells with the learned potential PET-MAD, 64 runs (158 atoms): 1,926 to 5,491 s each on 4 vCPUs (AMD EPYC, Intel Xeon).", "r²SCAN relaxation, 122 runs (158 atoms): 113 to 1,238 s each on 16 vCPUs (AMD EPYC, Intel Xeon).", "HSE06 single point, 3 runs (158 atoms): 436 to 869 s each on 16 vCPUs (AMD EPYC, Intel Xeon)."]}